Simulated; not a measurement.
{"formula": "Cs3Tl3VBr8", "space_group": "R-3m", "property": "refractive index and optical absorption", "method": {"name": "r²SCAN+U+rVV10 by independent particles, moved to HSE06's gap, without excitons, local fields, phonons or spin–orbit coupling", "program": "dft", "known_error": "We have no test on magnets, and in our tests on 54 other crystals with direct gaps over 1.2 eV, it missed the refractive index measured below the gap by 3% on average."}, "notes": ["In a magnet one shift for all transitions is crude, and those within an ion's own shell, which colour many such crystals, are missing. If p, d or f levels of Tl form a band edge, spin–orbit coupling mixes them, which can brighten a weak or forbidden transition, though not one that parity forbids, and can shrink the spread between polarisations.", "Spin–orbit coupling, which is left out, narrows the band gap by an estimated 0.29 eV, and may move the onsets by as much.", "The onsets share the error of HSE06's gap. In our tests on 44 magnetic insulators of 3d metals, HSE06 missed the measured gap, mostly an edge of absorption, by 0.7 eV on average, and was usually too wide.", "The remaining notes are on the crystal's structure and ground state.", "In our tests on five chlorides and bromides, the gap in r²SCAN with a U was up to 1.5 eV too narrow.", "With spin–orbit coupling a gap in r²SCAN+U+rVV10 is usually too narrow, so it needn't be nearer the real one than the gap without.", "r²SCAN+U+rVV10 can choose the wrong magnetic order, or give one to a crystal that really has none."], "caution": "The crystal's structure or ground state is in some doubt; see the notes after the results.", "structure": {"cell": {"a": 9.854, "c": 22.157}, "sites": [["Cs", "9d", 0.5, 0, 0.5], ["Tl", "9e", 0.5, 0, 0], ["V", "3b", 0, 0, 0.5], ["Br", "6c", 0, 0, 0.2587], ["Br", "18h", 0.1291, 0.8709, 0.5712]], "relaxed_in": "r²SCAN+U+rVV10 (U = 1 eV on V)", "starting_structure": "a calculated one from the Alexandria database"}, "values": {"refractive_index_at_long_wavelengths": 1.81, "electronic_permittivity": 3.28, "refractive_index_at_589_nm": 1.86, "birefringence_at_long_wavelengths": 0.006, "birefringence_at_589_nm": 0.009, "abbe_number": 24, "onset_of_direct_absorption_at_1_per_μm_eV": 4.53, "onset_above_band_gap_eV": 1.23, "onset_of_direct_absorption_at_10_per_μm_eV": 5.14, "direct_absorption_at_589_nm_per_μm": 0, "efficiency_of_an_ideal_solar_cell_0.5_μm_thick_by_direct_absorption_percent": 0.5}, "ground_state": {"method": "r²SCAN+U+rVV10", "program": "dft", "energy_above_hull_meV_per_atom": 89, "magnetic_order": "antiferromagnetic", "kind_of_order_is_decided_in_this_method": false}, "notes_on_the_results": {"notes": ["Every transition is moved up by 0.70 eV, which makes the least direct gap 3.38 eV, as in HSE06. The band gap in HSE06 is 3.30 eV, and without phonons nothing is absorbed between the two.", "The transition across r²SCAN+U+rVV10's least direct gap is forbidden or nearly so: its Kane energy 2|p|²/m is under 0.01 eV. The first transition at that point whose mean Kane energy is 1 eV or more lies 1.08 eV higher.", "Direct absorption that is under 1 per μm, but can still matter in a thick piece, begins at the least direct gap of 3.38 eV.", "Some polarisation reaches 1 per μm at 3.58 eV, and each has done so by 4.48 eV. But they don't all reach it at once until 4.66 eV. By axis, it is first reached at 3.58 eV across c and 4.47 eV along c.", "Up to 10 eV, the mean ε₂, smoothed by 0.1 eV, has a peak of 5.1 at 6.8 eV.", "The remaining notes are on the crystal's structure and ground state.", "The magnetic order is undecided, since the lowest states are too close to rank with confidence. The spins lie 9.3 Å or more apart and hardly couple, so they would be paramagnetic at all but the lowest temperatures.", "The gap depends on the order: in r²SCAN+U+rVV10 and on the same k-points, another state, with a net moment of 3.0 μB per formula unit, has a gap that is 0.09 eV narrower.", "The ground state's band edges weren't searched for again with spin–orbit coupling, so its gap with that may be too wide."]}, "run_times": {"this_property": ["HSE06 single point with band energies (30 atoms, 4 k-points, bands at 3 k-points, spin-polarised): 71 s on 32 vCPUs (Intel Xeon).", "r²SCAN+U+rVV10 single point with independent-particle optics (30 atoms, 32 k-points, 350 bands, k·p interpolation between the k-points, spin-polarised): 2.7 min on 16 vCPUs (Intel Xeon).", "r²SCAN+U+rVV10 single point with independent-particle optics (30 atoms, 32 k-points, 1 k-point for the optics, 89 empty bands, spin-polarised): 1.9 min on 16 vCPUs (Intel Xeon).", "Together these used 1.8 vCPU-hours."]}}